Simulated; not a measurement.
{"formula": "NbFeSb", "space_group": "F-43m", "property": "the elastic constants, and the bulk, shear and Young's moduli", "method": {"name": "small strains, starting from the crystal as relaxed in r²SCAN+D4", "program": "our DFT code", "run_in": "r²SCAN+D4", "as_run": ["Our DFT code strained the relaxed crystal, in r²SCAN+D4."], "in_general": "The cell is strained slightly along each independent direction, its atoms are relaxed, and the elastic constants are read from the stresses, in the ground state's own method and magnetic order. The moduli are Hill's means for a dense polycrystal at 0 K. They say how a perfect crystal gives at first, and nothing of when it yields or breaks. Our DFT code, VASP or ABINIT gives the forces and stresses, and our own scripts fit the constants to them. Outside our DFT code they also relax the atoms, and they correct VASP's stress for its cutoff."}, "notes": ["Our DFT code strained the relaxed crystal, in r²SCAN+D4."], "values": {"bulk_modulus_in_GPa": 182, "shear_modulus_in_GPa": 91, "Young's_modulus_in_GPa": 234}, "structure": {"cell": {"a": 5.911}, "sites": [["Nb", "4a", 0, 0, 0], ["Fe", "4c", 0.25, 0.25, 0.25], ["Sb", "4b", 0.5, 0.5, 0.5]], "relaxed_in": "r²SCAN+D4", "starting_structure": "a calculated one from the Materials Project"}, "notes_on_the_results": {"notes": ["Elastic constants in GPa (atoms relaxed under strains of about 1%): C₁₁ = 348, C₁₂ = 99.5, C₄₄ = 73.4.", "A polycrystal, by Hill's mean: bulk modulus 182 GPa, shear modulus 90.8 GPa, Young's modulus 234 GPa, Poisson's ratio 0.29.", "A scan of these strained cells with the program dftd4 found no sharp step in D4."]}, "run_times": {"this_calculation": ["Our DFT code, r²SCAN+D4 relaxation in a fixed cell for the elastic constants, 3 runs (3 atoms, 1,024 k-points): from 6 s (1 step) to 19 s (3 steps) on 4 vCPUs, summing to 37 s.", "dftd4, D4 dispersion coefficients under strain (3 atoms): 2 s on 4 vCPUs (AMD EPYC).", "Together these used 2.6 vCPU-minutes."]}}